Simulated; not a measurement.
{"formula": "Cu2CdSiSeS3", "space_group": "Cm", "property": "point defect", "of": {"defect": "interstitial H"}, "method": {"name": "r²SCAN supercell at one k-point, searched from several starting structures in PBEsol, corrected for its size, and set against HSE06's band edges", "program": "VASP 6.6.1, with our DFT code for the band edges and the permittivity, and pydefect 0.10.1 for the correction", "known_error": "Hydrogen's levels were 0.07 eV from measured ones on average in eight semiconductors; formation energies were 0.5 eV off for Schottky and Frenkel pairs, nearly all in halides, and a like calculation of neutral oxygen vacancies was 0.8 eV off."}, "notes": ["Charges from +1 to −1 were calculated, in a supercell of 48 atoms whose images lie 10.1 Å apart. There, at one mean-value k-point, away from Γ, VASP relaxed 14 defect structures with PBEsol, and then, with r²SCAN, the best at each charge that the defect held. A relaxation stops, often at its first step in the second functional, once it is predicted to gain under 4 meV more in the first or 8 meV in the second, and that gain is counted. One that runs out of steps may have up to 50 meV left. The size correction (after Kumagai and Oba) uses a static permittivity of 9.2 to 10.3 by axis.", "H₂ is taken as no richer than at 1000 K and 1 bar, and all else is at 0 K. Steam and hydrogen's other gaseous compounds are counted only as solids at 0 K, so in a crystal that hydrogen reduces easily the true formation energy is higher.", "Only its likeliest places were calculated, so a lower one may have been missed. Only the nearest neighbours are listed, so longer bonds may be left out.", "The remaining notes are on the crystal's structure and ground state.", "r²SCAN puts Cu's and Ag's filled d levels too high, so such a compound's gap is typically 0.6 to 1.1 eV too narrow, and can close."], "caution": "Some of these results are doubtful; see the notes after them.", "structure": {"cell": {"a": 7.823, "b": 7.805, "c": 6.473, "beta": 126.49}, "sites": [["Cu", "4b", 0, 0.2357, 0], ["Cd", "2a", 0.4908, 0, 0.4784], ["Si", "2a", 0.9813, 0, 0.4806], ["Se", "2a", 0.3443, 0, 0.7537], ["S", "2a", 0.8945, 0, 0.7394], ["S", "4b", 0.3595, 0.2823, 0.2265]], "relaxed_in": "r²SCAN", "starting_structure": "a calculated one from the Open Quantum Materials Database"}, "values": {"host_band_gap_eV": 2.09, "stable_charges": [1, -1], "further_charges_may_be_stable": true, "transition_levels": [{"charges": "+1/-1", "above_valence_band_eV": 1.14, "below_conduction_band_eV": 0.95}], "formation_energy_with_fermi_level_at_valence_band_top_eV": {"+1": 0.81, "-1": 3.1}, "formation_energy_with_fermi_level_in_mid_gap_eV": 1.85, "growth_for_these_energies": {"favours_the_defect": "most", "chemical_potentials_from_elements_at_0_K_eV": {"H": -0.71}, "in_equilibrium_with": ["H₂ gas at 1000 K and 1 bar"]}}, "ground_state": {"method": "r²SCAN", "program": "our DFT code", "energy_above_hull_meV_per_atom": 14, "magnetic_order": "none"}, "notes_on_the_results": {"notes": ["Aligned by the mean electrostatic potential, HSE06's valence-band top lies 0.71 eV below r²SCAN's, and its conduction-band bottom 0.13 eV above r²SCAN's, whose gap is 1.25 eV with the supercell's settings. Unless it is said below, a deep level stays put while those edges move, so its depth changes by that edge's shift.", "The level (+1/−1) is where those two charges cross, but the charge 0 may be stable between them, since not every starting structure settled in the search for a distortion that traps its electron. The charge of −1 may not be stable at all, since the state at a charge of 0 may lie lower.", "At a charge of +1, it has 1 S at 1.39 Å, and one Cu atom has moved 0.7 Å away from it. At a charge of −1, it has 1 Si at 1.49 Å.", "Not every starting structure settled in the search for a distortion that traps an electron at a charge of +1, so a lower state at a charge of 0 may have been missed.", "These further numbers aren't settled. At a charge of 0 the search for a trapped electron found one that is bound by 0.70 eV, but its level reached the gap's other edge, where this method can't follow it. The distortion that traps the electron costs 0.87 eV, so that its light would peak at 0.52 eV. With a calculated band mass of 0.21 free-electron masses, a hydrogen-like model would bind the electron at a charge of 0 by roughly 0.029 eV."]}, "run_times": {"this_property": ["Our DFT code, r²SCAN single point (8 atoms, 60 k-points): 7 s on 4 vCPUs (AMD EPYC 9R45).", "Our DFT code, HSE06 single point with band energies (8 atoms, 100 k-points, bands at 3 k-points): 95 s on 16 vCPUs (AMD EPYC).", "Our DFT code, r²SCAN single point with band energies (8 atoms, 128 k-points, bands at 4 k-points): 14 s on 4 vCPUs (AMD EPYC).", "Our DFT code, r²SCAN DFPT Γ-point phonons, permittivity and Born charges with their ground state (8 atoms, 128 k-points, further k-points of its own for the field's response): 3.9 min on 16 vCPUs (Intel Xeon).", "pydefect, finite-size charge corrections, 18 runs: 2 to 3 s each on 4 vCPUs, summing to 49 s.", "Its runs, timed or not, include those on the perfect crystal, and any on an element, but not those behind its hull of competing phases."]}}